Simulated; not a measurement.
{"formula": "Li2Ba4Cd3As6", "space_group": "Cmcm", "property": "spin–orbit splittings at the band edges", "method": {"name": "r²SCAN with spin–orbit coupling", "program": "dft", "known_error": "In our tests on 11 semiconductors with no atom heavier than tellurium, r²SCAN's split-off energies were typically 5% under the measured ones (in Carrier and Wei, arXiv:cond-mat/0403409), while its gaps are usually too narrow, and its spin splittings have had only one test against measurement (Sakano et al., arXiv:1205.3005)."}, "notes": ["The bands, and so the gap, were made self-consistent with spin–orbit coupling, with no atom moved.", "The crystal has an inversion, which with time reversal keeps every level twofold, so no band's spins are split.", "Coordinates of k are in the reciprocal axes of the conventional cell."], "caution": "The crystal's structure or ground state is in some doubt; see the notes after the results.", "values": {"r²SCAN_gap_without_the_coupling_eV": 0.69, "r²SCAN_gap_with_the_coupling_eV": 0.66, "valence_top_at": "zone-boundary point k = (0, 1, 0)", "conduction_bottom_at": "near k = (0, 0.58, 0)", "valence_split_off_energy_eV": 0.12, "valence_spin_splitting_meV": 0, "valence_spin_splitting_coefficient_α_eV_Å": 0, "conduction_spin_splitting_meV": 0, "conduction_spin_splitting_coefficient_α_eV_Å": 0}, "structure": {"cell": {"a": 4.599, "b": 20.322, "c": 17.131}, "sites": [["Li", "4c", 0, 0.0639, 0.25], ["Li", "4c", 0, 0.3505, 0.25], ["Ba", "8f", 0, 0.3268, 0.5696], ["Ba", "8f", 0, 0.4836, 0.1217], ["Cd", "4c", 0, 0.2041, 0.25], ["Cd", "8f", 0, 0.1488, 0.6235], ["As", "4c", 0, 0.6201, 0.25], ["As", "4c", 0, 0.9319, 0.25], ["As", "8f", 0, 0.0606, 0.0129], ["As", "8f", 0, 0.2809, 0.1177]], "relaxed_in": "r²SCAN+rVV10", "starting_structure": "a calculated one from the Materials Project"}, "ground_state": {"method": "r²SCAN+rVV10", "program": "dft", "energy_above_hull_meV_per_atom": 0, "magnetic_order": "none"}, "notes_on_the_results": {"notes": ["Without the coupling, the valence edge at the zone-boundary point k = (0, 1, 0) has three levels within 186 meV. With it, the second pair of levels there lies 55 meV lower than the first, and the third 235 meV lower. That fits one threefold level which the crystal field has split, with a split-off energy of 124 meV, though the levels' orbitals weren't examined.", "Without the coupling, the conduction edge isn't a threefold level that lies clear of the other bands, so it gets no split-off energy.", "The remaining notes are on the crystal's structure and ground state.", "At its size, the gap in r²SCAN+rVV10 is typically 20 to 40% too narrow, by our tests, and can be under half the real one."]}, "run_times": {"this_property": ["r²SCAN single point (30 atoms, 20 k-points): 35 s on 4 vCPUs (AMD EPYC).", "r²SCAN single point (30 atoms, 81 k-points): 26 s on 16 vCPUs (AMD EPYC).", "r²SCAN single point with band energies, 4 runs (30 atoms, 40 k-points): from 20 s (bands at 15 k-points) to 42 s (bands at 45 k-points) on 16 vCPUs (AMD EPYC), summing to 1.7 min.", "r²SCAN+SOC single point with band energies (30 atoms, 20 k-points, with a search for the band edges over many further k-points): 84 s on 16 vCPUs (AMD EPYC).", "Together these used 59 vCPU-minutes."]}}